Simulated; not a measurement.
{"formula": "Ca5FePb3", "space_group": "P6_3/mcm", "property": "magnetic ground state among collinear orders", "method": {"name": "r²SCAN", "program": "dft", "known_error": "On metals of V to Ni other than oxides and halides in our tests, it told rightly whether a magnet has a net moment or is an antiferromagnet in 82 of 96, made strong magnets' net moments 14% too large on average, and gave moments to 13 of 22 that have no magnetic order. Its competing phases and elements may have used any of our builds. Put on one zero, their energies agreed within 0.13 meV per atom in nine of ten, but about one magnetic run in fifty ended in another state."}, "notes": ["The moments are spins alone, and a site's is that within a sphere whose radius is about 0.4 of its atom's shortest bond.", "A label such as Ca2 counts that element's sites, in the structure's order.", "The values with spin–orbit coupling rest on a further run, with no atom moved and the spins started along c. All the others leave it out.", "r²SCAN puts the magnetic metals Cr, Fe and Co too low in energy beside many of their compounds, so one that has been made can seem unstable, most of all where that element is among its competing phases.", "Plain r²SCAN's moments in the antiferromagnetic metals that we tested were about right where the measured ones are large, but 1 to 2 μB too high where those are about 2 μB or less. Plain r²SCAN also gives moments, small or large, to many metals that have no magnetic order."], "caution": "Some of these results are doubtful; see the notes after them.", "structure": {"cell": {"a": 9.454, "c": 6.814}, "sites": [["Ca", "4d", "1/3", "2/3", 0], ["Ca", "6g", 0.2782, 0, 0.25], ["Fe", "2b", 0, 0, 0], ["Pb", "6g", 0.625, 0, 0.25]], "relaxed_in": "r²SCAN", "starting_structure": "a calculated one from the Materials Project"}, "values": {"magnetic_order": "antiferromagnetic", "kind_of_order_is_decided_in_this_method": true, "net_moment_μB_per_formula_unit": 0.0, "site_moments_μB": {"Ca2": [0.03, -0.03, 0.0], "Fe": [3.35, -3.35], "Pb": [0.08, -0.08, 0.01, -0.01]}, "with_spin_orbit": {"sizes_of_spin_moments_μB": {"Fe": 3.33}}, "without_it_on_the_same_k_points": {"sizes_of_spin_moments_μB": {"Fe": 3.35}}, "list_of_orders_from_another_structure_or_filling": [{"order": "the ground state's order (spins opposed in none of the Fe–Fe pairs at 3.40 Å and 2/3 at 9.47 Å)", "energy_meV_per_magnetic_atom": -61}, {"order": "parallel spins", "energy_meV_per_magnetic_atom": 0}, {"order": "spins opposed in all of the Fe–Fe pairs at 3.40 Å and none at 9.47 Å", "energy_meV_per_magnetic_atom": 14.3}, {"order": "spins opposed in half of the Fe–Fe pairs at 3.40 Å and 2/3 at 9.47 Å", "energy_meV_per_magnetic_atom": 16.1}]}, "ground_state": {"method": "r²SCAN", "program": "dft", "energy_above_hull_meV_per_atom": 245}, "notes_on_the_results": {"notes": ["By their coarse meshes of k-points, the list's energies can be several meV off.", "The runs in the list of orders had another structure, spin state or filling of the orbitals than the ground state, so their energies don't measure the coupling of its spins.", "Spins are parallel out to 6.81 Å, and opposed in 2/3 of the Fe–Fe pairs at 9.45 Å and in 2/3 at 10.05 Å. The spins form alternating (100) layers, 8.2 Å apart.", "This is the lowest state found from seven collinear starts. The list's distances and energies, per Fe, are from rougher runs with fewer k-points, on the structure to which parallel spins first relaxed. With the two compared states relaxed and with the full k-points, this state lies 25 meV per Fe below parallel spins. The list leaves out further states, from +36 up.", "Parallel spins gain 33 meV per Fe by a distortion that changes the crystal's symmetry, to which an opposed order led, and the comparison allows for that.", "In its magnetic order, a distortion shifts atoms by up to 0.01 Å, which is averaged out in the structure that is given."]}}